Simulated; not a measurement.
{"formula": "CaHf2TeO8", "space_group": "Cmmm", "property": "effective masses", "method": {"name": "r²SCAN without spin–orbit coupling or phonons, as the bare bands' conductivity masses, averaged over each edge's carriers at 300 K", "program": "The DFT code and BoltzTraP2 26.3.1", "known_error": "In our tests against HSE06 with spin–orbit coupling, r²SCAN's mean masses were 8% off for the electrons of 12 semiconductors and 13% off for the holes of nine, which were mostly too light."}, "notes": ["A carrier's mass is the harmonic mean over directions.", "The distance to the next band is the least at one k-point, among the states within 0.1 eV of the edge.", "Coordinates of k are in the reciprocal axes of the conventional cell.", "The remaining notes are on the crystal's structure and ground state.", "The gap in r²SCAN is typically 20 to 30% too narrow, by our tests."], "values": {"electron_mass_mₑ": 0.73, "electron_masses_by_direction_mₑ": {"along a": 0.4, "along b": 0.66, "along c": 10}, "electron_density_of_states_mass_mₑ": 1.2, "effective_density_of_conduction_states_at_300_K_per_cm3": 3.3e+19, "conduction_bottom_at": "zone-boundary point k = (0, 1, 0)", "distance_to_the_next_conduction_band_eV": 2.13, "hole_mass_mₑ": 2.4, "hole_masses_by_direction_mₑ": {"along a": 2.0, "along c": 2.4, "along b": 2.8}, "hole_density_of_states_mass_mₑ": 2.3, "effective_density_of_valence_states_at_300_K_per_cm3": 8.9e+19, "valence_top_at": "Γ", "distance_to_the_next_valence_band_eV": 0.35}, "structure": {"cell": {"a": 6.727, "b": 6.869, "c": 6.562}, "sites": [["Ca", "2a", 0, 0, 0], ["Hf", "4l", 0, 0.5, 0.2445], ["Te", "2d", 0, 0, 0.5], ["O", "4i", 0, 0.3207, 0], ["O", "4j", 0, 0.2867, 0.5], ["O", "8o", 0.196, 0, 0.289]], "relaxed_in": "r²SCAN", "starting_structure": "a calculated one from the Alexandria database"}, "ground_state": {"method": "r²SCAN", "program": "dft", "energy_above_hull_meV_per_atom": 59, "magnetic_order": "none"}, "run_times": {"this_property": ["r²SCAN single point with band energies (12 atoms, 72 k-points, bands at 75 k-points): 14 s on 4 vCPUs (AMD EPYC).", "r²SCAN single point with band energies, 4 runs (12 atoms, 72 k-points): from 9 s (bands at 213 k-points) to 13 s (bands at 320 k-points) on 16 vCPUs (AMD EPYC), summing to 45 s.", "BoltzTraP2, band interpolation and Boltzmann transport (12 atoms, 3 bands, 512 irreducible k-points): 10 s on 4 vCPUs (AMD EPYC).", "Together these used 14 vCPU-minutes."]}}